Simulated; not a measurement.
{"formula": "HfCu8In3", "space_group": "R3m", "property": "optical response and colour of a metal", "method": {"name": "r²SCAN", "program": "dft", "known_error": "In our tests on 21 metals, its reflectance near 633 nm missed the measured one by 4 percentage points in the median, but by 19 to 28 in copper, TiN and AuAl₂, and in an earlier test by 38 in VN."}, "notes": ["The spectrum is that of independent particles, without local fields or spin–orbit coupling. The free electrons' damping isn't calculated, but taken as 0.1 eV. The transitions between bands are smeared by 0.1 eV, and their lifetimes, which would smooth peaks and dips, are left out.", "A reflectance is a flat surface's at normal incidence, and the colour is that of its mirror reflection in daylight. They and ε are means over polarisations. The film is free-standing and has that mean ε, and the sunlight is AM1.5G. The sphere is far smaller than the wavelength, and a value for a range is a mean over photon energy.", "r²SCAN puts the filled d bands of Cu too high, so any transitions from them begin too low, in a true metal by some tenths of an eV.", "The lowest plasmon is taken as the first energy at which ε₁ rises through zero with an ε₂ under 2, or under 5 if that zero is sharp. The strongest peak of energy loss can lie far higher. Over 8 eV ε₁ often grazes zero, so the plasmon can be many eV wide, and another zero could have counted. Its energy hasn't been tested against measurement."], "structure": {"cell": {"a": 4.967, "c": 24.442}, "sites": [["Hf", "3a", 0, 0, 0], ["Cu", "3a", 0, 0, 0.1874], ["Cu", "3a", 0, 0, 0.6872], ["Cu", "9b", 0.1664, 0.8336, 0.2713], ["Cu", "9b", 0.1672, 0.8328, 0.7702], ["In", "3a", 0, 0, 0.3748], ["In", "3a", 0, 0, 0.4995], ["In", "3a", 0, 0, 0.8758]], "relaxed_in": "r²SCAN", "starting_structure": "a calculated one from the Alexandria database"}, "values": {"unscreened_plasma_energy_of_free_electrons_eV": 3.55, "polarisation_of_plasmon_and_onset": "none, as they are those of the mean ε", "lowest_plasmon_eV": 13.23, "interband_onset_eV": null, "reflectance_percent": {"450 nm": 59, "550 nm": 65, "633 nm": 70, "650 nm": 70}, "permittivity_at_633_nm": {"ε1": -16, "ε2": 27}, "interband_ε2": {"0.5 eV": 70, "0.75 eV": 58, "1 eV": 73, "1.25 eV": 72, "1.5 eV": 49, "2 eV": 25, "3 eV": 15, "5 eV": 7.6}, "plasmonic_quality_−ε1/ε2_at_633_nm": 0.59, "colour_CIELAB": {"L*": 85, "a*": 1, "b*": 5, "C*": 5}, "sunlight_absorbed_by_an_opaque_piece_percent": 32, "daylight_through_a_10_nm_film_percent": 19, "width_of_hyperbolic_range_eV": 0.0, "absorption_of_a_small_sphere_in_water_um2_per_um3": {"400 to 700 nm": 13, "700 to 1350 nm": 2.5}, "mean_interband_ε2_from_800_to_2500_nm": 64}, "ground_state": {"method": "r²SCAN", "program": "dft", "energy_above_hull_meV_per_atom": 0, "magnetic_order": "none"}, "notes_on_the_results": {"notes": ["The free electrons' plasma energy is 3.55 eV (3.5 across c and 3.6 along c). The mean ε₁ first rises through zero at 0.35 eV, but with an ε₂ of 83 that is too damped to count as a plasmon. The lowest zero that is sharp, or has little loss, is the plasmon at 13.23 eV.", "Up to 8 eV, the mean ε₂ of the transitions between bands has a local peak of 76 at 1.1 eV. It is already over 1 at 0.3 eV, the lowest energy that is looked at, so no onset is given. A clear window, in which it stays under 1 just above the plasmon, is looked for only where the plasmon lies under 5 eV.", "At 633 nm, depending on the polarisation, it reflects 72% across c and 67% along c, a contrast of 6 points by the unrounded values.", "The absorption of a small sphere of it in water has no strong, clear peak between 0.5 and 5 eV, but rises to 70 μm² per μm³ by 5 eV. The sphere's plasmon needs ε₁ near −3.5 and a small ε₂.", "From 2.82 eV to 2.94 eV, ε₁ is negative for one polarisation and positive for another, and that is the widest of several such stretches. But to count as hyperbolic it has to be larger in size than ε₂ in both, and no such range is 0.05 eV wide. Within that stretch it comes nearest at 2.88 eV, where ε is −8.4 + 13i across c and 0.71 + 19i along c."]}, "run_times": {"this_property": ["r²SCAN single point with independent-particle optics (12 atoms, 392 k-points, 168 bands, k·p interpolation between the k-points): 2.6 min on 4 vCPUs (AMD EPYC)."]}}